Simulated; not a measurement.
{"formula": "GeVMoO6", "space_group": "Pc", "property": "magnetic ordering temperature, exchange couplings and magnons", "method": {"name": "r²SCAN+U (U = 1 eV on V and 2.7 eV on Mo) fit to collinear orders' energies, with a classical Monte Carlo", "program": "The DFT code and UppASD 6.0.2", "known_error": "On oxides and fluorides with a U it was mostly too low, and came within a quarter of the measured ordering temperature for 7 of 9 in our first test but only 1 of 11 in a second, where it gave 0.1 to 2 times the measured one, and it was far too high for a ferromagnetic iodide."}, "notes": ["The couplings are from the energies of collinear orders, with the relaxed crystal held. 23 runs were made, in cells of up to 36 atoms. The k-meshes have 60 to 100 points.", "The magnons are from linear spin-wave theory without anisotropy.", "The Curie–Weiss temperature is much rougher than an ordering temperature, and can have the wrong sign where couplings compete.", "A coupling's neighbours are the number of such pairs that an atom of its first site has, on average.", "With a U the couplings and magnons may still be too strong. Classical spins order too low, which can hide that in the temperature.", "The remaining notes are on the crystal's structure and ground state.", "The gap in r²SCAN+U may be too narrow, but a U on Mo or W can also open a gap in a crystal that is really a metal.", "r²SCAN+U can choose the wrong magnetic order, or give one to a crystal that really has none.", "A U can give moments to a compound with one d electron that really has none, as it does the metal SrVO₃, and VO₂, whose ions really pair.", "With a U, an order of the d orbitals can distort a crystal far more than it really does."], "caution": "Some of these results are doubtful; see the notes after them.", "values": {"neel_temperature_K": 146, "mean_field_temperature_K": 242, "curie_weiss_temperature_K": 28, "model_keeps_the_order": true, "magnon_bandwidth_meV": 148, "fastest_magnon_speed_km_per_s": 18, "slowest_magnon_speed_km_per_s": 12, "mean_spins_with_what_they_induce_μB": {"V": 1.0, "Mo": 2.0}, "chief_couplings": [{"pair": "V–Mo", "distance_Å": 2.98, "neighbours": 1, "spins": "opposed", "J_meV": -26.3}, {"pair": "V–Mo", "distance_Å": 3.5, "neighbours": 1, "spins": "parallel", "J_meV": 15.6}, {"pair": "V–Mo", "distance_Å": 3.54, "neighbours": 1, "spins": "parallel", "J_meV": 8.9}, {"pair": "V–Mo", "distance_Å": 3.54, "neighbours": 1, "spins": "parallel", "J_meV": 8.5}, {"pair": "V–Mo", "distance_Å": 3.58, "neighbours": 1, "spins": "parallel", "J_meV": 3.0}, {"pair": "V–Mo", "distance_Å": 5.35, "neighbours": 1, "spins": "opposed", "J_meV": -0.6}, {"pair": "V–Mo", "distance_Å": 5.41, "neighbours": 1, "spins": "opposed", "J_meV": 0.9}, {"pair": "Mo–Mo", "distance_Å": 5.49, "neighbours": 2, "spins": "opposed", "J_meV": -0.6}]}, "structure": {"cell": {"a": 4.525, "b": 4.526, "c": 10.027, "beta": 116.26}, "sites": [["Ge", "2a", 0, 0.2483, 0], ["V", "2a", 0.3226, 0.2549, 0.3331], ["Mo", "2a", 0.6647, 0.2516, 0.6645], ["O", "2a", 0.0475, 0.4571, 0.843], ["O", "2a", 0.2899, 0.0378, 0.4919], ["O", "2a", 0.3537, 0.4352, 0.1621], ["O", "2a", 0.6463, 0.0575, 0.8391], ["O", "2a", 0.7045, 0.4502, 0.4959], ["O", "2a", 0.9787, 0.0583, 0.1631]], "relaxed_in": "r²SCAN+U (U = 1 eV on V and 2.7 eV on Mo)", "starting_structure": "a calculated one from the Alexandria database"}, "ground_state": {"method": "r²SCAN+U", "program": "dft", "energy_above_hull_meV_per_atom": 16, "magnetic_order": "antiferromagnetic"}, "notes_on_the_results": {"notes": ["They are fitted to E = −Σ J e·e over pairs of unit vectors, so a positive J favours parallel spins. There are 16 couplings, out to 5.5 Å, which take in those of longer bonds. Of the couplings, 8 are too small to tell from none, and taken as none. The fit has no separate term for 3 bonds within that reach, the shortest at 5.43 Å, so their couplings are either missing or taken in by others. The fit misses the energies by 0.37 meV per spin, where those energies span 62 meV per spin. With only 7 of the couplings it misses by 0.76, so the others may be standing in for something else, and the results are rough.", "All of one atom's couplings add up to: V +62.0, Mo +63.2 meV. In such a sum each counts as positive where it favours this order. In the model, parallel spins lie 27 meV per spin above this order, with the structure held.", "In the model this order is stable against every small turn, so no spiral, canting or other order lies lower.", "With the same couplings, quantum spins that all had one S would have mean-field and Curie–Weiss temperatures (S + 1)/S times as large as these classical ones. But the model's moments differ in size, and if the real spins do too, no such factor holds.", "The remaining notes are on the crystal's structure and ground state.", "The crystal's relaxation began in space group P4_2nm with 18 atoms in the primitive cell, and didn't keep that symmetry."]}, "run_times": {"this_property": ["r²SCAN+U single point, 23 runs (spin-polarised): from 19 s (18 atoms, 100 k-points) to 82 s (36 atoms, 75 k-points) on 16 vCPUs (AMD EPYC), summing to 17 min.", "UppASD, classical Heisenberg Monte Carlo temperature scan with the model's ground state and spin waves (4 spins and 16 couplings per cell, supercells of some thousands of spins): 32 s on 16 vCPUs (AMD EPYC).", "Together these used 4.7 vCPU-hours."]}}